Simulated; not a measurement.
{"step": "Al–O + H₂ → Al–H + H–O", "site": "one of the stack's own Al–O bonds", "place": "1.8 Å into the amorphous Al₂O₃ from interface 1, the upper (110) face of In₀.₅Ga₀.₅As under Al₂O₃", "stack": "Al₂O₃ on In₀.₅Ga₀.₅As(110)", "series": ["the step X–Y + H₂ → X–H + H–Y (X and Y are the bond's own atoms), at the bonds of one interface in a stack of Al₂O₃ on In₀.₅Ga₀.₅As(110), at interface 1, the upper (110) face of In₀.₅Ga₀.₅As under Al₂O₃"], "model": "The clean cell has 262 atoms and is 11.8 × 12.5 Å in the plane. It repeats 18 Å of In₀.₅Ga₀.₅As and 12 Å of amorphous Al₂O₃, with no vacuum. The cell is a periodic stack of 18 Å of In₀.₅Ga₀.₅As(110), at its own r²SCAN lattice in the plane, and 12 Å of amorphous Al₂O₃, of about 3.2 g/cm³. The alloy is ordered, with In and Ga in alternate (110) planes, and Ga in the outer ones. The channel's two faces have 8 Ga–O, 4 As–Al, 2 Ga–H and 2 As–H bonds. The film has just enough oxygen to close every shell. The learned potentials NEP89 and PET-MAD melted the film and cooled it over about 110 ps, with restraints that kept the faces' chosen bonds, the layers and a small dipole, and kept it from crystallising. It was chosen from several such quenches for a clean gap and a weak field in the channel, in r²SCAN. r²SCAN made and undid 12 defects in it, to let it settle, and relaxed its atoms and its period. A real interface has many local structures, and this is only one model. Its faces' As was allowed to bond to the film's metal but not to O, which sets a large dipole. Six As and two Ga atoms there are threefold. In HSE06 the film's bands, and probably its defects' levels with them, lie 1.5 eV lower against the channel than on a cation-terminated (001) face, and the barrier for electrons is 1.2 eV in place of 2.8. Measured barriers are nearer the latter.", "method": "Plane-wave PAW DFT in our DFT code, with waves that fade out about a cutoff of 510 eV and end at 561, the one k-point (¼, ¼, ¼) and 0.01 eV of Gaussian smearing. A model of springs sketched routes for this step, with its possible partners and the sides from which they meet. PET-MAD and another learned potential followed those, and proposed 2 routes. The meta-GGA r²SCAN took a single point at each one's top, and relaxed the ends of each, with all atoms free in a fixed lattice. It ran a climbing-image nudged elastic band of five inner images on 1 of them. The screened hybrid HSE06 then relaxed that route's ends and band again. The values in the double range-separated hybrid HISS are single points on HSE06's structures. The values in r²SCAN+rVV10 and the GGA RPBE are single points on r²SCAN's structures. The periodic images of each stage's fitted dipole are removed by this study's own model of layered dielectrics. Every functional's start, top and end were solved with a search for lower electronic states. This is one step at one site of one model, and another mechanism can be lower. The energies have no vibrations, tunnelling or temperature.", "known_errors": "Against 10 measured activation energies of H₂'s reaction with dangling bonds and of the H's loss, with zero-point terms, HSE06 was 0.35 eV off on average (16% of their size). That missed our marks, but beat predicting no change between like cases. The others' mean misses were: HISS 0.36 eV (17%), r²SCAN 0.39 eV (18%). At the Si and Ge of a channel, its barriers counted from H₂ in the gas were on average 0.33 eV too low (21%), and its energies to free an H atom 0.48 eV too high (18%). Some of the measured barriers count from H₂ dissolved in the oxide, which could move that first error by 0.1 eV (6%) either way. Those are all in Si, SiGe, SiC or SiO₂, and no other material's, passivant's or step's energy was checked. In 162 cases drawn at random, a wider search from another seed found a top over 0.1 eV lower in r²SCAN for 11, by up to 1.05 eV (65% of its barrier). In 124 cases, VASP's r²SCAN barrier on the same structures differed by 0.01 eV on average (0.9%).", "notes": ["In HSE06 and r²SCAN an atom over 5 Å away moves by over 0.4 Å between the ends, so the energies may include a change in the stack itself.", "In RPBE the top's final energy lies 0.03 eV under an end's, which stands for it."], "conventions": "The reaction energy is the end's less the start's. Each is this route's own local minimum, with the reactants or the products side by side, and their lowest form can lie well under it. Atoms keep their numbers in the clean stack, but for added ones and the site's own H, which follow those, and z runs across the layers. Each near atom is given in one periodic image, so a bond may cross the cell's edge. An IAO charge is an atom's charge in our DFT code's intrinsic atomic orbitals.", "bonds_in_HSE06": {"broken": ["As97–Al234", "Al234–O245", "H263–H264"], "formed": ["H110–Al204", "Al234–H263", "O245–H264"]}, "barrier_eV": {"HSE06": 0.71, "HISS": 0.72, "r²SCAN": 0.81, "r²SCAN+rVV10": 0.85, "RPBE": 0.95}, "reverse_barrier_eV": {"HSE06": 0.12, "HISS": 0.19, "r²SCAN": 0.05, "r²SCAN+rVV10": 0.04, "RPBE": 0.0}, "reaction_energy_eV": {"HSE06": 0.59, "HISS": 0.53, "r²SCAN": 0.76, "r²SCAN+rVV10": 0.81, "RPBE": 0.95}, "eV over the neutral site alone and H₂ in the gas": {"start": {"HSE06": 0.37, "HISS": 0.32, "r²SCAN": 0.31, "r²SCAN+rVV10": 0.2, "RPBE": 0.66}, "top": {"HSE06": 1.08, "HISS": 1.04, "r²SCAN": 1.12, "r²SCAN+rVV10": 1.05, "RPBE": 1.62}, "end": {"HSE06": 0.96, "HISS": 0.85, "r²SCAN": 1.07, "r²SCAN+rVV10": 1.02, "RPBE": 1.62}}, "agreement_of_the_functionals": {"spread_of_the_barrier": "0.24 eV, or 34% of HSE06's barrier", "all_give_the_reaction_energy_one_sign": true}, "paths": {"HSE06": {"distance_along_it_angstrom": [0.0, 1.06, 1.98, 3.53, 4.94, 6.51, 7.38], "uncorrected_energy_eV": [0.0, 0.04, 0.03, 0.23, 0.42, 0.71, 0.6], "lengths_angstrom": {"As97–Al234": [2.71, 2.71, 2.68, 2.67, 2.69, 2.91, 3.3], "H110–Al204": [3.31, 3.29, 3.11, 2.15, 1.96, 1.88, 1.85], "Al234–O245": [2.24, 2.25, 2.42, 2.62, 2.84, 3.09, 3.12], "Al234–H263": [2.98, 3.72, 3.47, 3.17, 2.5, 1.71, 1.6], "O245–H264": [3.4, 3.14, 3.02, 2.56, 2.02, 1.28, 1.03], "H263–H264": [0.75, 0.75, 0.75, 0.75, 0.75, 0.91, 1.23]}}, "r²SCAN": {"distance_along_it_angstrom": [0.0, 0.46, 2.0, 3.45, 4.62, 6.21, 6.92], "uncorrected_energy_eV": [0.0, 0.05, 0.08, 0.32, 0.5, 0.81, 0.77], "lengths_angstrom": {"As97–Al234": [2.71, 2.72, 2.68, 2.67, 2.68, 2.91, 3.25], "H110–Al204": [3.34, 3.34, 3.0, 2.11, 1.97, 1.88, 1.86], "Al234–O245": [2.19, 2.2, 2.4, 2.63, 2.83, 3.09, 3.11], "Al234–H263": [2.97, 3.31, 3.38, 3.04, 2.48, 1.69, 1.61], "O245–H264": [3.38, 3.3, 2.88, 2.42, 2.0, 1.25, 1.06], "H263–H264": [0.75, 0.75, 0.75, 0.75, 0.75, 0.93, 1.17]}}}, "hydrogen's_vibrations_in_r²SCAN": {"moving_atoms_with_all_others_held": ["H110", "H263", "H264"], "harmonic_modes_per_cm": {"start": [261, 379, 464, 565, 586, 644, 655, 1773, 4184], "top": [277, 633, 698, 785, 1063, 1254, 1622, 1634, 2033], "end": [632, 666, 809, 921, 1177, 1328, 1636, 1707, 2118]}, "note": "The top's unstable mode needs atoms that are held here, so it isn't among these, and the top's zero-point term keeps a mode too many.", "zero_point_energy_to_add_eV": {"barrier": {"H": 0.03, "D": 0.021}, "reverse_barrier": {"H": -0.062, "D": -0.044}, "reaction_energy": {"H": 0.092, "D": 0.065}}}, "rates": {"about": "Estimates as (kT/h) exp(−barrier/kT), with any zero-point term above, and with no entropy or tunnelling. They are for atoms that already lie as at that end, so the supply of a reactant isn't in them. A barrier under 0.15 eV has none, nor has a path with no top between its ends, or an end that is held or that lies over a dip. The isotope ratio is from the harmonic partition functions of the modes above. An error of 0.1 eV is a factor of 18 at 125 °C, and of 6 at 400 °C.", "forward at 125 °C": {"log10_per_second": {"HSE06": 3.6, "HISS": 3.4, "r²SCAN": 2.3, "r²SCAN+rVV10": 1.8, "RPBE": 0.5}, "spread_in_decades": 3.1, "rate_over_that_with_D_for_every_moving_H": 1.2}, "forward at 400 °C": {"log10_per_second": {"HSE06": 7.6, "HISS": 7.5, "r²SCAN": 6.9, "r²SCAN+rVV10": 6.6, "RPBE": 5.8}, "spread_in_decades": 1.8, "rate_over_that_with_D_for_every_moving_H": 1.3}}, "electrons_in_HSE06": {"gap of In₀.₅Ga₀.₅As, eV": 0.52, "start": {"iao_charges": {"H263": -0.02, "H264": 0.04, "Al234": 1.15, "O245": -0.89}}, "top": {"iao_charges": {"H263": -0.14, "H264": 0.23, "Al234": 1.14, "O245": -0.87}}, "end": {"iao_charges": {"H263": -0.24, "H264": 0.35, "Al234": 1.13, "O245": -0.79}}}, "ends_in_HSE06": {"start": [{"atom": "H263", "bonds_angstrom": {"H264": 0.753}}, {"atom": "H264", "bonds_angstrom": {"H263": 0.753}}, {"atom": "Al234", "bonds_angstrom": {"O115": 1.763, "O113": 1.803, "O176": 1.877, "O245": 2.245, "As97": 2.713}}, {"atom": "O245", "bonds_angstrom": {"Al258": 1.756, "Al222": 1.798, "Al234": 2.245}, "bond_angles_degrees": [107.2, 113.4, 138.1]}], "end": [{"atom": "H263", "bonds_angstrom": {"Al234": 1.599}}, {"atom": "H264", "bonds_angstrom": {"O245": 1.029}}, {"atom": "Al234", "bonds_angstrom": {"H263": 1.599, "O113": 1.727, "O115": 1.736, "O176": 1.832}, "bond_angles_degrees": [89.1, 98.0, 107.0, 113.0, 116.4, 131.8]}, {"atom": "O245", "bonds_angstrom": {"H264": 1.029, "Al258": 1.768, "Al222": 1.807}, "bond_angles_degrees": [116.0, 118.2, 125.3]}]}, "near_atoms_in_HSE06_angstrom": {"start": {"H264": [-0.92, 1.99, -1.51], "H263": [-1.39, 1.46, -1.25], "O245": [0.27, -0.09, 0.9], "Al234": [-0.98, -1.38, -0.44], "Al258": [0.34, 1.6, 1.39], "Al222": [1.21, -1.18, 1.97], "O176": [-1.34, -2.21, 1.21], "O115": [-2.39, -0.33, -0.64], "O215": [2.33, -1.71, 0.71], "As97": [1.06, -1.47, -2.22], "O232": [-1.01, 2.74, 1.16], "O260": [-2.47, 0.13, 2.35], "Al242": [3.34, -0.52, -0.11], "Al243": [-3.32, 0.22, 0.74], "O124": [1.84, 2.56, 0.82], "As102": [1.18, 2.87, -2.45], "Al160": [-2.07, -1.61, 2.71], "O256": [0.12, 1.29, 3.2], "O113": [-1.46, -2.99, -1.09], "O190": [0.7, -2.6, 3.0], "O155": [-3.54, 1.86, 0.34], "O259": [2.17, -0.36, 3.2], "Al204": [3.4, 2.05, 0.05], "Al147": [-1.11, -3.98, 0.43], "Al238": [-2.55, 3.3, 0.19], "Ga107": [-3.29, 0.28, -2.58], "O114": [-1.96, 4.22, -1.23], "H110": [3.77, 4.89, -1.61]}, "top, those over 0.1 Å from the start": {"H264": [0.0, 0.0, 0.0], "H263": [-0.38, -0.03, -0.82], "O245": [0.57, 0.21, 1.13], "Al234": [-1.31, -1.46, -0.67], "Al258": [0.53, 1.87, 1.58], "Al222": [1.36, -1.08, 2.03], "O176": [-1.31, -2.09, 1.07], "O115": [-2.71, -0.39, -0.73], "O215": [2.37, -1.6, 0.7], "As97": [1.08, -1.81, -2.29], "O232": [-0.95, 2.81, 1.24], "O260": [-2.38, 0.22, 2.31], "Al242": [3.39, -0.36, -0.1], "O124": [1.96, 2.74, 0.83], "As102": [0.67, 2.36, -2.48], "Al160": [-1.96, -1.51, 2.65], "O256": [0.21, 1.47, 3.34], "O113": [-1.73, -3.07, -1.17], "O190": [0.73, -2.5, 2.96], "O155": [-3.47, 1.93, 0.36], "O259": [2.24, -0.28, 3.31], "Al204": [3.45, 2.27, -0.18], "Al238": [-2.49, 3.36, 0.25], "Ga107": [-3.47, 0.19, -2.55], "H110": [3.1, 3.69, -1.36]}, "end, those over 0.1 Å from the start": {"H264": [0.16, -0.05, 0.22], "H263": [-0.36, -0.33, -0.86], "O245": [0.54, 0.21, 1.14], "Al234": [-1.48, -1.44, -0.57], "Al258": [0.51, 1.92, 1.59], "Al222": [1.37, -1.1, 2.06], "O176": [-1.42, -2.1, 1.13], "O115": [-2.87, -0.39, -0.66], "O215": [2.35, -1.57, 0.7], "As97": [1.28, -1.87, -2.33], "O232": [-0.98, 2.82, 1.24], "O260": [-2.43, 0.23, 2.35], "Al242": [3.38, -0.36, -0.12], "Al243": [-3.43, 0.33, 0.82], "O124": [1.93, 2.74, 0.81], "As102": [0.73, 2.29, -2.51], "Al160": [-2.03, -1.51, 2.7], "O256": [0.18, 1.46, 3.33], "O113": [-1.69, -3.04, -1.17], "O155": [-3.5, 1.96, 0.4], "O259": [2.21, -0.26, 3.32], "Al204": [3.44, 2.28, -0.2], "Al238": [-2.52, 3.38, 0.25], "Ga107": [-3.51, 0.19, -2.56], "H110": [3.1, 3.68, -1.36]}}, "run_times": ["r²SCAN relaxation in our DFT code (262 atoms): 150 s on 16 vCPUs (AMD EPYC).", "r²SCAN single point with a search for lower states in our DFT code (262 atoms): 126 s on 32 vCPUs (AMD EPYC).", "sketches of the reaction's routes from a model of springs: 4 s on 2 vCPUs (AMD EPYC).", "searches for saddles and their ends with a learned potential, and not DFT (264 atoms): 30 s on one shared H100.", "r²SCAN single point in our DFT code, 2 runs (264 atoms): 81 to 150 s each on 16 vCPUs (AMD EPYC).", "r²SCAN relaxation of a reaction's end in our DFT code, 2 runs (264 atoms): 279 to 304 s each on 16 vCPUs (AMD EPYC, Intel Xeon).", "search of the reaction's routes with the learned potential PET-MAD (264 atoms): 1,183 s on 16 vCPUs (AMD EPYC).", "r²SCAN relaxation of a reaction's end in our DFT code, 2 runs (264 atoms): 14 to 19 s each on one H100.", "r²SCAN elastic band in our DFT code (264 atoms): 73 s on one H100.", "r²SCAN single point with a search for lower states in our DFT code, 3 runs (264 atoms): 16 s each on one H100.", "HSE06 relaxation in our DFT code (262 atoms): 30 s on one H200.", "HSE06 single point with a search for lower states in our DFT code (262 atoms): 59 s on one H200.", "HSE06 relaxation of a reaction's end in our DFT code, 2 runs (264 atoms): 22 to 23 s each on one H100.", "HSE06 elastic band in our DFT code (264 atoms): 198 s on one H100.", "HSE06 single point with a search for lower states in our DFT code, 3 runs (264 atoms): 56 to 61 s each on one H100.", "HISS single point with a search for lower states in our DFT code, 4 runs (262 to 264 atoms): 71 to 94 s each on one H100.", "RPBE single point with a search for lower states in our DFT code, 3 runs (264 atoms): 13 to 18 s each on one H100.", "RPBE single point with a search for lower states in our DFT code (262 atoms): 272 s on 32 vCPUs (Intel Xeon).", "r²SCAN+rVV10 single point with a search for lower states in our DFT code, 3 runs (264 atoms): 14 to 16 s each on one H100.", "r²SCAN+rVV10 single point with a search for lower states in our DFT code (262 atoms): 371 s on 32 vCPUs (AMD EPYC 9755).", "r²SCAN displacements of hydrogen in our DFT code, 3 runs (264 atoms): 1,288 to 1,450 s each on 16 vCPUs (AMD EPYC 9755, Intel Xeon 6975P-C)."]}